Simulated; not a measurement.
{"material": "amorphous Ni₅₀Ti₂₈B₂₂", "nominal_atomic_percent": {"B": 22.0, "Ni": 50.0, "Ti": 28.0}, "how_its_cells_were_made": "The learned potential PET-MAD-S 1.6 cooled 6 melts of about 100 atoms (starting temperature 2700 to 3000 K) at 75 to 83 K/ps, with its pressure corrected to DFT's, to 45% of their starting temperature, and then to 300 K in a few ps. VASP, in r²SCAN at one k-point, without spin, then relaxed each glass's atoms and volume at 0 K. So fast a quench leaves more disorder than a real glass has, and the composition may really crystallise or unmix.", "cell": "Number 1 of 5. One cell's values scatter about the glass's.", "atoms_in_the_cell": {"B": 22, "Ni": 50, "Ti": 28}, "structure": {"method": "A learned potential's quench, relaxed in r²SCAN by VASP.", "cubic_cell_side_angstrom": 10.33, "positions_angstrom": {"B": [[0.31, 2.02, 6.47], [2.86, 3.16, 1.46], [1.75, 8.96, 7.29], [1.97, 3.94, 0.31], [8.21, 7.26, 8.5], [1.02, 2.68, 7.93], [5.78, 9.58, 7.76], [1.53, 6.87, 4.62], [6.55, 4.93, 6.51], [4.26, 1.71, 6.44], [5.72, 7.03, 0.24], [7.33, 6.15, 2.08], [5.05, 5.76, 3.07], [1.33, 4.79, 4.44], [6.63, 8.67, 0.87], [4.05, 9.34, 4.56], [6.36, 3.22, 0.98], [8.34, 0.09, 6.09], [1.28, 9.76, 3.13], [7.36, 10.13, 1.51], [8.55, 3.41, 9.09], [3.9, 0.14, 0.53]], "Ni": [[10.14, 7.33, 9.33], [5.55, 5.07, 4.84], [3.26, 5.59, 4.18], [2.12, 9.75, 1.18], [5.85, 5.22, 1.0], [0.51, 5.52, 0.49], [4.3, 10.02, 6.45], [7.88, 6.9, 0.29], [4.08, 3.24, 5.25], [5.42, 3.21, 7.34], [9.24, 6.07, 2.45], [4.38, 8.49, 0.61], [8.1, 4.4, 5.07], [0.14, 0.7, 0.14], [0.06, 3.25, 9.73], [5.02, 0.95, 4.36], [1.81, 3.22, 5.92], [8.05, 8.34, 2.38], [7.07, 4.25, 2.87], [5.73, 7.34, 2.2], [7.7, 3.52, 7.34], [3.13, 2.97, 7.77], [6.37, 8.15, 9.15], [0.13, 8.16, 3.74], [8.67, 8.57, 5.22], [2.37, 3.34, 3.47], [4.31, 6.39, 9.31], [10.23, 9.79, 6.86], [8.76, 2.4, 3.06], [7.86, 9.09, 7.51], [0.0, 3.26, 4.48], [4.99, 7.46, 4.45], [1.02, 1.42, 2.52], [2.14, 7.22, 8.19], [1.07, 9.34, 9.11], [6.69, 2.72, 9.37], [2.22, 7.42, 0.19], [4.5, 1.13, 8.45], [6.77, 0.99, 7.19], [3.37, 1.33, 2.19], [8.23, 6.28, 6.7], [1.83, 9.22, 5.16], [9.15, 5.35, 8.85], [8.67, 2.0, 5.74], [4.87, 1.89, 0.56], [7.71, 0.34, 3.98], [1.28, 6.11, 2.78], [6.53, 1.66, 2.36], [9.99, 5.94, 4.81], [1.77, 5.63, 6.24]], "Ti": [[8.42, 1.81, 0.69], [0.22, 7.91, 1.34], [6.52, 2.64, 5.0], [3.22, 5.61, 1.39], [4.74, 3.46, 2.77], [6.63, 5.37, 8.82], [9.52, 10.28, 2.27], [4.24, 3.81, 9.77], [2.92, 8.1, 3.0], [1.74, 4.9, 8.72], [9.27, 1.37, 8.18], [0.07, 7.39, 6.82], [9.94, 4.22, 6.81], [6.2, 0.22, 9.9], [5.3, 9.79, 2.48], [3.27, 7.64, 6.09], [3.58, 9.13, 8.82], [8.7, 9.29, 9.93], [2.06, 0.8, 7.21], [7.42, 6.63, 4.29], [4.15, 5.19, 7.01], [2.24, 1.72, 9.99], [6.33, 9.35, 5.32], [5.97, 7.24, 6.9], [2.71, 1.08, 4.48], [10.27, 0.58, 4.72], [8.38, 4.48, 0.78], [0.48, 3.69, 2.03]]}}, "density": {"method": "The volume that VASP's r²SCAN gave after the learned potential's quench.", "known_error": "Against 31 measured amorphous metals it was 3% high on average, and its root-mean-square error in a change was 9%.", "g_per_cm3": 6.8}, "resistivity": {"method": "Calculated by the Kubo–Greenwood formula, in r²SCAN without spin, by our plane-wave PAW DFT code, at 500 eV on a shifted 3×3×3 mesh. The formula's delta function is broadened to a half-width of 0.1 eV at 1/e of its height. The conductivity is averaged over the axes. The structure is VASP's relaxed one, with no thermal motion, so the temperature enters only by the Fermi function. Spin–orbit coupling, localisation beyond the cell, and a real sample's impurities, voids and surfaces are left out.", "known_error": "It narrowly missed our bar on 93 measured amorphous metals with under 40% of Mn, Fe and Co. It was about 10% low on average, and the root-mean-square error of the logarithm was 26% (32% among films), against 53% for one constant. By a split made afterwards, the 71 that are based on transition metals give 21% against 28%, with 83% of clearly different pairs in the right order, where our bar is 85%. All ten that measure over 300 µΩ cm came out at 0.4 to 0.7 of that. Only one of the 93 held nitrogen, and none was a boride or phosphide of an early transition metal.", "at_300_k_microohm_cm": 208.0, "at_other_broadenings_microohm_cm": {"0.05 eV": 208.0, "0.2 eV": 199.0, "0.4 eV": 184.0}, "notes_on_the_results": {"cautions": ["The ten checked alloys that were calculated at over 200 µΩ cm came out at 0.5 to 1.4 of their measured values, and mostly too low."]}}, "density_of_states": {"method": "Our sums over the same levels, in r²SCAN without spin, by our plane-wave PAW DFT code, each broadened by exp(−x²/s²) with s = 0.15 eV, and counting both spins.", "known_error": "It wasn't checked against measurements. A measured Sommerfeld coefficient is larger than the bare one, by the electrons' coupling to vibrations and spins.", "at_the_fermi_level_per_ev_and_atom": 0.65}, "run_times": ["r²SCAN ground state and Kubo–Greenwood sums in our DFT code (100 atoms): 173 s on 16 vCPUs (AMD EPYC)."]}